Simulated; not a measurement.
{"formula": "AgInTe2", "space_group": "I-42d", "property": "an insulator's onset of absorption, refractive index and limiting solar efficiency", "method": {"name": "an absorption spectrum, starting from the crystal as relaxed in r²SCAN+rVV10", "program": "dft", "settings": {"gap": "G0W0", "wavelength": 589, "thickness": 500}, "run_in": "r²SCAN+rVV10", "by_quantity": ["optical gap: r²SCAN+rVV10 with independent particles and G₀W₀'s gap, where absorption reaches 1 per μm", "band gap: G₀W₀ from r²SCAN", "birefringence: r²SCAN+rVV10 with independent particles and G₀W₀'s gap, at long wavelengths; in size", "electronic permittivity: r²SCAN+rVV10 with independent particles and G₀W₀'s gap; a mean over directions", "refractive index: r²SCAN+rVV10 with independent particles and G₀W₀'s gap, at long wavelengths; a mean over directions"], "in_general": "Direct transitions are summed as independent particles, usually on r²SCAN's bands, and all are moved by one shift, to the chosen method's least direct gap. Excitons, local fields, phonons and spin–orbit coupling are left out. G₀W₀'s gap includes the DFT code's correction for its incomplete basis. Abbe numbers are typically a quarter too high, and absorption near the edge is often only half the measured. The DFT code gives the shifted dielectric function and the gap's transitions, from few k-points, since it interpolates by k·p theory. Our own scripts work out the absorption, indices, Kane energy and a film's limiting efficiency under NREL's ASTM G173 spectrum.", "caveats": ["A shift to G₀W₀'s gap, with no excitons to draw the absorption back down, tends to make the index and its dispersion too low, most where the gap is wide."]}, "notes": ["A shift to G₀W₀'s gap, with no excitons to draw the absorption back down, tends to make the index and its dispersion too low, most where the gap is wide. Our tests of the index and the Abbe number were with HSE06's gap."], "caution": "Some of these results are doubtful; see the notes after them.", "values": {"photon_energy_at_which_absorption_reaches_1_per_μm_in_eV": 1.21, "height_of_the_onset_of_absorption_above_the_band_gap_in_eV": 0.09, "Kane_energy_of_the_transition_across_the_least_direct_gap_in_eV": 3.0, "spread_of_the_onset_of_absorption_between_polarisations_in_eV": 0.08, "absorption_coefficient_at_589_nm_in_per_μm": 8.89, "limiting_solar_efficiency_of_a_film_500_nm_thick_in_%": 30.3, "refractive_index_at_589_nm": 3.45, "refractive_index_at_589_nm_if_that_lies_below_the_direct_gap": null, "long-wave_refractive_index_by_independent_particles": 2.96, "electronic_permittivity_by_independent_particles": 8.77, "birefringence_at_589_nm": 0.047, "birefringence_at_589_nm_if_that_lies_below_the_direct_gap": null, "long-wave_birefringence_by_independent_particles": 0.009, "Abbe_number": null, "band_gap_by_G₀W₀_to_which_the_spectrum_is_moved_in_eV": 1.12}, "structure": {"cell": {"a": 6.481, "c": 12.74}, "sites": [["Ag", "4a", 0, 0, 0], ["In", "4b", 0, 0, 0.5], ["Te", "8d", 0.2459, 0.25, 0.125]], "relaxed_in": "r²SCAN+rVV10", "starting_structure": "a measured one from the Crystallography Open Database"}, "notes_on_the_results": {"notes": ["Optical spectrum by independent particles, in the DFT code with r²SCAN+rVV10, without excitons, local fields, phonons or spin–orbit coupling. Every transition is moved up by 0.56 eV, which makes the least direct gap the same as in G₀W₀ from r²SCAN, 1.12 eV. That is also its band gap.", "The transition across r²SCAN+rVV10's least direct gap, at Γ, is allowed: its Kane energy 2|p|²/m is 3.00 eV, as a mean over polarisations (0.00 across c and 9.0 along c). Another strong one lies only 0.10 eV higher, and isn't counted.", "Averaged over polarisations, absorption reaches 1 per μm (10⁴ cm⁻¹) at 1.21 eV, which is 0.09 eV above the band gap of 1.12 eV, and 10 per μm at 2.17 eV. At 589 nm (2.10 eV) it is 8.9 per μm.", "Some polarisation reaches 1 per μm at 1.16 eV, and at 1.24 eV all of them do, a spread of 0.08 eV. By axis, it is first reached at 1.24 eV across c and 1.16 eV along c.", "Up to 8 eV, the mean ε₂ has peaks of 9.2 at 2.7 eV and 12 at 5.1 eV.", "With the ions held, the mean permittivity is 8.77 in the static limit, for a long-wave index of 2.96 and a birefringence of 0.009. At 589 nm the mean refractive index is 3.45 (3.47 across c and 3.42 along c), with a birefringence of 0.047. That photon's energy lies above the direct gap, so the index there is the real part of a complex one, and can change fast with the wavelength. The mean index rises by 0.3871 from 656 to 486 nm, for an Abbe number of 6.3, which doesn't count, since the crystal absorbs at or near those wavelengths.", "Sunlight (AM1.5G) offers 43.8 mA/cm² above the band gap of 1.12 eV, of which a film 500 nm thick on a mirror, with no reflection at its front, absorbs 39.9. With only the radiative loss of a perfect absorber with that gap, the film's efficiency would be 30.3%.", "The shift exceeds the gap that it corrects, so the strength of the absorption near the edge is uncertain. If p, d or f levels of Te form a band edge, spin–orbit coupling mixes them, which can shrink the spread between polarisations.", "The compact d levels of Ag converge very slowly with the basis in GW, so where they form a band edge, the gap rests on the DFT code's correction for that basis, and may be off by a few tenths of an eV."], "on_the_method": {"caveats": ["The compact d levels of Ag converge very slowly with the basis in GW, so where they form a band edge, the gap rests on the DFT code's correction for that basis, and may be off by a few tenths of an eV."]}}, "run_times": {"this_calculation": ["G₀W₀@r²SCAN quasiparticle energies with their ground state, 2 runs (8 atoms, 672 bands, 100 eV screening cutoff): 6.4 min (32 k-points) and 15 min (75 k-points) on 16 vCPUs.", "G₀W₀@r²SCAN quasiparticle energies without the basis correction, with their ground state (8 atoms, 75 k-points, 672 bands, 100 eV screening cutoff): 40 s on 16 vCPUs (Intel Xeon).", "G₀W₀@r²SCAN quasiparticle energies with the basis correction, with their ground state (8 atoms, 75 k-points, 403 bands, 100 eV screening cutoff): 38 s on 16 vCPUs (Intel Xeon).", "r²SCAN+rVV10 single point with band energies (8 atoms, 5×5×5 k-mesh, bands at 15 k-points): 23 s on 4 vCPUs (AMD EPYC).", "r²SCAN+rVV10 single point with independent-particle optics (8 atoms, 147 k-points, 47 empty bands, k·p interpolation between the k-points): 7.7 min on 4 vCPUs (Intel Xeon).", "r²SCAN+rVV10 single point with independent-particle optics (8 atoms, 147 k-points, 1 k-point for the optics, 14 empty bands): 24 s on 4 vCPUs (AMD EPYC).", "Together these used 6.6 vCPU-hours."]}}